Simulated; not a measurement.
{"formula": "LaAgTeS", "space_group": "R-3m", "property": "effective masses", "method": {"name": "r²SCAN+rVV10 without spin–orbit coupling or phonons, as the bare bands' conductivity masses, averaged over each edge's carriers at 300 K", "program": "The DFT code and BoltzTraP2 26.3.1", "known_error": "In our tests against HSE06 with spin–orbit coupling, r²SCAN's mean masses were 8% off for the electrons of 12 semiconductors and 13% off for the holes of nine, which were mostly too light."}, "notes": ["A carrier's mass is the harmonic mean over directions.", "The distance to the next band is the least at one k-point, among the states within 0.1 eV of the edge.", "Spin–orbit coupling on its heavy atoms can change the masses markedly.", "Spin–orbit coupling splits a degenerate valence top, and can make the holes' density-of-states mass lighter.", "Coordinates of k are in the reciprocal axes of the conventional cell.", "The remaining notes are on the crystal's structure and ground state.", "r²SCAN+rVV10 puts Cu's and Ag's filled d levels too high, so such a compound's gap is typically 0.6 to 1.1 eV too narrow, and can close.", "With spin–orbit coupling a gap in r²SCAN+rVV10 is usually too narrow, so it needn't be nearer the real one than the gap without."], "values": {"electron_mass_mₑ": 0.96, "electron_masses_by_direction_mₑ": {"in the ab plane": 0.8, "along c": 1.6}, "electron_density_of_states_mass_mₑ": 2.8, "effective_density_of_conduction_states_at_300_K_per_cm3": 1.2e+20, "conduction_bottom_at": "near k = (0.31, 0.31, 0)", "distance_to_the_next_conduction_band_eV": 0.51, "hole_mass_mₑ": 1.2, "hole_masses_by_direction_mₑ": {"in the ab plane": 0.87, "along c": 3.6}, "hole_density_of_states_mass_mₑ": 2.9, "effective_density_of_valence_states_at_300_K_per_cm3": 1.2e+20, "valence_top_at": "zone-boundary point k = (0, 0, 1.5)", "distance_to_the_next_valence_band_eV": 0.0}, "structure": {"cell": {"a": 4.676, "c": 35.118}, "sites": [["Ag", "6c", 0, 0, 0.1928], ["La", "6c", 0, 0, 0.3861], ["Te", "6c", 0, 0, 0.1115], ["S", "6c", 0, 0, 0.3034]], "relaxed_in": "r²SCAN+rVV10", "starting_structure": "a calculated one from the Alexandria database"}, "ground_state": {"method": "r²SCAN+rVV10", "program": "dft", "energy_above_hull_meV_per_atom": 14, "magnetic_order": "none"}, "notes_on_the_results": {"notes": ["Two bands meet at the valence top."]}, "run_times": {"this_property": ["r²SCAN+rVV10 single point with band energies, 3 runs (8 atoms, 49 k-points): from 6 s (bands at 2 k-points) to 11 s (bands at 64 k-points) on 4 vCPUs (AMD EPYC), summing to 26 s.", "r²SCAN+rVV10 single point with band energies, 4 runs (8 atoms, 49 k-points): from 12 s (bands at 224 k-points) to 15 s (bands at 320 k-points) on 16 vCPUs (AMD EPYC), summing to 52 s.", "BoltzTraP2, band interpolation and Boltzmann transport (8 atoms, 7 bands, 543 irreducible k-points): 22 s on 4 vCPUs (Intel Xeon).", "Together these used 17 vCPU-minutes."]}}